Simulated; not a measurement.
{"formula": "FeBe4Al", "space_group": "F-43m", "property": "relaxed structure and formation energy", "method": {"name": "r²SCAN", "program": "dft", "known_error": "On magnetic metals in our tests, it missed measured formation enthalpies by 0.08 eV per atom and volumes by 2% on average. Its competing phases and elements may have used any of our builds. Put on one zero, their energies agreed within 0.13 meV per atom in nine of ten, but about one magnetic run in fifty ended in another state."}, "notes": ["A learned potential took the relaxation's first steps, and DFT finished it. No distortion of lower symmetry was looked for, except any that an order of spins or orbitals brings, so the crystal may be unstable against one.", "The hull is built from a list of measured and predicted phases of these elements, in the same method. Most of those were relaxed by a learned potential and then loosely by DFT, which in a few left the potential's cell as it was.", "In our tests the cohesive energies of 22 transition metals missed by 0.4 eV per atom on average, and a compound carries its elements' errors in proportion.", "The states at the Fermi level are averaged over about 0.1 eV.", "The formation energy is relative to ferromagnetic bcc Fe, hcp Be and fcc Al.", "Our list of phases has no other structure of this formula, so none was compared.", "The relaxed crystal is itself among the listed phases, one from the Materials Project.", "r²SCAN puts the magnetic metals Cr, Fe and Co too low in energy beside many of their compounds, so one that has been made can seem unstable, most of all where that element is among its competing phases. In our tests, the formation energies of CoSb, Co₂P, Zr₂Co, HfCo₂, FeGe, FeSi and Cr₃Si lay about 0.1 to 0.2 eV per atom above measured ones, but those of Pt's alloys with Cr or Fe (CrPt₃, FePt, FePt₃ and Fe₃Pt) lay about as far below.", "r²SCAN can give a metal moments that are too large, or that the real one lacks, and can choose the wrong order."], "caution": "Some of these results are doubtful; see the notes after them.", "structure": {"cell": {"a": 6.015}, "sites": [["Fe", "4a", 0, 0, 0], ["Be", "16e", 0.6264, 0.6264, 0.6264], ["Al", "4c", 0.25, 0.25, 0.25]], "relaxed_in": "r²SCAN", "before_relaxation": {"source": "a calculated one from the Materials Project", "space_group": "F-43m", "cell": {"a": 5.971}, "sites": [["Fe", "4a", 0, 0, 0], ["Be", "16e", 0.6269, 0.6269, 0.6269], ["Al", "4c", 0.25, 0.25, 0.25]]}}, "values": {"formation_energy_eV_per_atom": -0.193, "energy_above_hull_meV_per_atom": 0, "cohesive_energy_eV_per_atom": 4.1, "band_gap_eV": 0.0, "states_at_fermi_level_per_eV_per_atom": 0.26, "unenhanced_sommerfeld_coefficient_mJ_per_K2_per_mol_of_atoms": 0.61, "density_g_per_cm3": 3.63, "volume_Å3_per_atom": 9.07, "magnetic_order": "antiferromagnetic", "kind_of_order_is_decided_in_this_method": true, "net_moment_μB_per_formula_unit": 0.0, "dimensions_of_bonding": 3, "is_polar": false, "nearest_neighbours_Å": {"Be–Be": 2.1, "Fe–Be": 2.49, "Be–Al": 2.5}, "neighbours": {"Fe": "12 Be at 2.49 Å and 4 Al at 2.60 Å", "Be": "6 Be (3 at 2.10 and 3 at 2.15 Å), 3 Fe at 2.49 Å and 3 Al at 2.50 Å [icosahedron]", "Al": "12 Be at 2.50 Å and 4 Fe at 2.60 Å"}, "lowest_mixture_of_other_formulas": [{"formula": "Fe3Be8Al", "space_group": "P3m1", "share_of_atoms": 0.4, "formation_energy_eV_per_atom": -0.213, "structure_is_from": "Alexandria"}, {"formula": "FeBe3Al2", "space_group": "R-3m", "share_of_atoms": 0.4, "formation_energy_eV_per_atom": -0.196, "structure_is_from": "our own calculations"}, {"formula": "Be", "share_of_atoms": 0.2}], "energy_above_that_mixture_meV_per_atom": -30}, "notes_on_the_results": {"notes": ["In its magnetic order, a distortion strains the crystal by up to 0.2%, which is averaged out in the structure that is given.", "Its electrons could fill whole bands, but these overlap the next by at least 0.87 eV."]}, "run_times": {"relaxation_and_ground_state": ["r²SCAN single point, 11 runs: from 4 s (6 atoms, 6×6×6 k-mesh, spin-polarised) to 15 s (12 atoms, 432 k-points, spin-polarised, light settings) on 4 vCPUs (Intel Xeon), summing to 1.8 min.", "r²SCAN single point, 2 runs (spin-polarised): 10 s (12 atoms, 768 k-points) and 12 s (24 atoms, 216 k-points, light settings) on 16 vCPUs (Intel Xeon).", "r²SCAN relaxation, 2 runs (6 atoms, 9×9×9 k-mesh, spin-polarised): 8 s (4 steps) and 17 s (6 steps) on 4 vCPUs (Intel Xeon).", "r²SCAN relaxation (12 atoms, 392 k-points, spin-polarised, 6 steps): 10 s on 16 vCPUs (Intel Xeon).", "r²SCAN single point, 2 runs (spin-polarised, light settings): 6 s (6 atoms, 8×8×8 k-mesh) and 12 s (12 atoms, 256 k-points) on 4 vCPUs (Intel Xeon).", "r²SCAN single point with band energies (12 atoms, 768 k-points, bands at 207 k-points, spin-polarised): 12 s on 16 vCPUs (Intel Xeon).", "Together these used 22 vCPU-minutes."]}}